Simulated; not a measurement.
{"formula": "CePdGe", "space_group": "P6_3/mmc", "property": "magnetic ground state among collinear orders", "method": {"name": "r²SCAN", "program": "dft", "known_error": "On compounds of Ce, Yb and the actinides in our tests, it told rightly whether a magnet has a net moment or is an antiferromagnet in 29 of 41, and gave moments to 30 of 43 that have no magnetic order. Its competing phases and elements may have used any of our builds. Put on one zero, their energies agreed within 0.13 meV per atom in nine of ten, but about one magnetic run in fifty ended in another state."}, "notes": ["The moments are spins alone, and a site's is that within a sphere whose radius is about 0.4 of its atom's shortest bond.", "r²SCAN leaves the 4f electron of trivalent Ce at the Fermi level, which can make an insulator a metal. A partly filled 4f shell has several states in r²SCAN, and a calculation can end in one that is up to 0.1 eV per atom above the lowest.", "The moment on Ce is the spin alone, without the orbital moment, which opposes the spin and is usually larger."], "caution": "Some of these results are doubtful; see the notes after them.", "structure": {"cell": {"a": 4.37, "c": 7.897}, "sites": [["Ce", "2a", 0, 0, 0], ["Pd", "2c", "1/3", "2/3", 0.25], ["Ge", "2d", "1/3", "2/3", 0.75]], "relaxed_in": "r²SCAN", "starting_structure": "a calculated one from the Alexandria database"}, "values": {"magnetic_order": "antiferromagnetic", "kind_of_order_is_decided_in_this_method": true, "net_moment_μB_per_formula_unit": 0.0, "site_moments_μB": {"Ce": [0.85, -0.85]}, "list_of_orders": [{"order": "the ground state's order (spins opposed in none of the Ce–Ce pairs at 3.88 Å and 2/3 at 4.39 Å)", "energy_meV_per_magnetic_atom": -16.8}, {"order": "spins opposed in all of the Ce–Ce pairs at 3.88 Å and 2/3 at 4.39 Å", "energy_meV_per_magnetic_atom": -8.7}, {"order": "spins opposed in half of the Ce–Ce pairs at 3.88 Å and none at 4.39 Å", "energy_meV_per_magnetic_atom": -3.7}, {"order": "spins opposed in all of the Ce–Ce pairs at 3.88 Å and none at 4.39 Å", "energy_meV_per_magnetic_atom": -1.2}, {"order": "parallel spins", "energy_meV_per_magnetic_atom": 0}]}, "ground_state": {"method": "r²SCAN", "program": "dft", "energy_above_hull_meV_per_atom": 32}, "notes_on_the_results": {"notes": ["By their coarse meshes of k-points, the list's energies can be several meV off.", "The crystal's relaxation began in space group P6_3mc with 6 atoms in the primitive cell, and ended within 0.03 Å of the higher symmetry of space group P6_3/mmc.", "The crystal lies 32 meV per atom above another structure of this formula, one from the Materials Project in space group Pnma.", "Spins are parallel out to 3.95 Å, and opposed in 2/3 of the Ce–Ce pairs at 4.37 Å and in 2/3 at 5.89 Å. The spins form alternating (100) layers, 3.8 Å apart. Only some starts reach its moments, and DFT often gives such a metal moments that the real one lacks, so this one's may not be real.", "This is the lowest state found from 13 collinear starts. The list's distances and energies, per Ce, are from rougher runs with fewer k-points, on one structure close to the final one. With the two compared states relaxed and with the full k-points, this state lies 15.4 meV per Ce below parallel spins.", "Parallel spins gain 28 meV per Ce over the state without moments, to which they first led, when they are relaxed from the opposed order's symmetrised structure and larger moments. That shifts atoms by up to 0.16 Å, and the gain includes any tilts or other moves that come with it. The comparison of the orders is with that state."]}}